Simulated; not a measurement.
{"formula": "MnSbO4", "space_group": "Pbcn", "property": "magnetic ordering temperature, exchange couplings and magnons", "method": {"name": "r²SCAN+U (U = 1.7 eV on Mn) fit to collinear orders' energies, with a classical Monte Carlo", "program": "The DFT code and UppASD 6.0.2", "known_error": "On oxides and fluorides with a U it was mostly too low, and came within a quarter of the measured ordering temperature for 7 of 9 in our first test but only 1 of 11 in a second, where it gave 0.1 to 2 times the measured one, and it was far too high for a ferromagnetic iodide."}, "notes": ["These values belong to the calculated collinear order, which may well not be the real one, and another order would have others.", "The couplings are from the energies of collinear orders, with the relaxed crystal held. 19 runs were made, in cells of up to 48 atoms. The k-meshes have 40 to 80 points.", "The Curie–Weiss temperature is much rougher than an ordering temperature, and can have the wrong sign where couplings compete.", "A coupling's neighbours are the number of such pairs that an atom of its first site has, on average.", "With the same couplings, quantum spins S would have mean-field and Curie–Weiss temperatures (S + 1)/S times as large as these classical ones.", "With a U the couplings and magnons may still be too strong. Classical spins order too low, which can hide that in the temperature.", "The values leave out spin–orbit coupling.", "The remaining notes are on the crystal's structure and ground state.", "In our tests on oxides, the gap in r²SCAN with a U missed measured ones by 0.5 eV on average, and was about as often too wide as too narrow.", "r²SCAN+U can choose the wrong magnetic order, or give one to a crystal that really has none."], "caution": "The crystal's structure or ground state is in some doubt; see the notes after the results.", "structure": {"cell": {"a": 4.654, "b": 5.591, "c": 10.274}, "sites": [["Mn", "4a", 0, 0, 0], ["Sb", "4c", 0, 0.2957, 0.25], ["O", "8d", 0.1994, 0.2554, 0.0832], ["O", "8d", 0.2349, 0.0278, 0.3293]], "relaxed_in": "r²SCAN+U (U = 1.7 eV on Mn)", "starting_structure": "a calculated one from the Alexandria database"}, "values": {"curie_temperature_K": 68, "mean_field_temperature_K": 120, "curie_weiss_temperature_K": 120, "model_keeps_the_order": true, "magnon_bandwidth_meV": 32, "spin_wave_stiffness_meV_Å2": 25, "exchange_stiffness_pJ_per_m": 0.6, "mean_spins_with_what_they_induce_μB": {"Mn": 4.0}, "chief_couplings": [{"pair": "Mn–Mn", "distance_Å": 3.64, "neighbours": 4, "J_meV": 7.57}, {"pair": "Mn–Mn", "distance_Å": 4.65, "neighbours": 2, "J_meV": 0.25}, {"pair": "Mn–Mn", "distance_Å": 5.14, "neighbours": 2, "J_meV": -0.93}, {"pair": "Mn–Mn", "distance_Å": 5.59, "neighbours": 2, "J_meV": 0.27}, {"pair": "Mn–Mn", "distance_Å": 6.29, "neighbours": 4, "J_meV": 0.45}, {"pair": "Mn–Mn", "distance_Å": 6.93, "neighbours": 2, "J_meV": 0.49}, {"pair": "Mn–Mn", "distance_Å": 7.27, "neighbours": 2, "J_meV": -0.65}]}, "ground_state": {"method": "r²SCAN+U", "program": "dft", "energy_above_hull_meV_per_atom": 11, "magnetic_order": "ferromagnetic", "kind_of_order_is_decided_in_this_method": false}, "notes_on_the_results": {"notes": ["They are fitted to E = −Σ J e·e over pairs of unit vectors, so a positive J favours parallel spins. There are 8 couplings, out to 7.3 Å, which take in those of longer bonds. Of the couplings, 1 is too small to tell from none, and taken as none. The fit has no separate term for 2 bonds within that reach, the shortest at 6.93 Å, so their couplings are either missing or taken in by others. The fit misses the energies by 0.18 meV per spin, where those energies span 32 meV per spin. With only 7 of the couplings it misses by 0.55, so the others may be standing in for something else, and the results are rough.", "All of one atom's couplings add up to: Mn +31.0 meV.", "In the model this order is stable against every small turn, so no spiral, canting or other order lies lower.", "The magnons are from linear spin-wave theory without anisotropy. Their stiffness is the geometric mean of three principal values that run from 6.2 to 57 meV Å².", "The remaining notes are on the crystal's structure and ground state.", "The crystal lies 11 meV per atom above another structure of this formula, one built by analogy with a form of CrSbO₄, in space group Cmmm.", "The magnetic order is undecided, since the lowest states are too close to rank with confidence.", "The gap depends on the order: in r²SCAN+U and on the same k-points, another state, with opposed spins and no net moment, has a gap that is 0.23 eV wider."]}, "run_times": {"this_property": ["r²SCAN+U single point, 19 runs (spin-polarised): from 12 s to 55 s (both of those: 48 atoms, 45 k-points) on 16 vCPUs, summing to 9.1 min.", "UppASD, classical Heisenberg Monte Carlo temperature scan with the model's ground state and spin waves (4 spins and 36 couplings per cell, supercells of some thousands of spins): 31 s on 16 vCPUs (AMD EPYC).", "Together these used 2.6 vCPU-hours."]}}